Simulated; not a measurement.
{"formula": "WMo3Se2S6", "space_group": "P3m1", "property": "electronic permittivity and Born charges", "method": {"name": "HSE06 perturbation theory, with the ions held, on the structure from r²SCAN+rVV10", "program": "dft", "known_error": "In our tests of HSE06 on 19 crystals without moments, the electronic permittivity was typically 2% from the measured one, and at worst 35% too low."}, "notes": ["The indices and the reflectance, at normal incidence, hold well below the gap and above the vibrations, and the polarisability is by Clausius and Mossotti's relation. A single permittivity is a mean over directions, and the single index and the reflectance follow from the mean electronic permittivity. The principal indices are listed lowest first, and the birefringence is their spread.", "Tensors have x along a and y in the plane of a and b, and a Born tensor is that of the atom at its site's listed position, with a row for each direction of the field. An element's sites are numbered in the structure's order.", "The structure's stability wasn't tested in HSE06.", "The values leave out spin–orbit coupling."], "caution": "Some of these results are doubtful; see the notes after them.", "values": {"electronic_permittivity": 11.4, "refractive_index": 3.38, "principal_refractive_indices": [2.368, 3.787, 3.787], "birefringence": 1.419, "reflectance_below_the_gap": 0.295, "electronic_polarisability_Å3_per_formula_unit": 41.6, "electronic_permittivity_tensor": [[14.3, 0, 0], [0, 14.3, 0], [0, 0, 5.61]], "born_charges_e": [{"site": "W", "mean": -0.45, "tensor": [[-0.49, 0, 0], [0, -0.49, 0], [0, 0, -0.37]]}, {"site": "Mo1", "mean": -0.82, "tensor": [[-0.97, 0, 0], [0, -0.97, 0], [0, 0, -0.52]]}, {"site": "Mo2", "mean": -0.81, "tensor": [[-0.97, 0, 0], [0, -0.97, 0], [0, 0, -0.49]]}, {"site": "Mo3", "mean": -1.44, "tensor": [[-1.89, 0, 0], [0, -1.89, 0], [0, 0, -0.56]]}, {"site": "Se1", "mean": 0.71, "tensor": [[0.94, 0, 0], [0, 0.94, 0], [0, 0, 0.26]]}, {"site": "Se2", "mean": 0.72, "tensor": [[0.94, 0, 0], [0, 0.94, 0], [0, 0, 0.27]]}, {"site": "S1", "mean": 0.41, "tensor": [[0.49, 0, 0], [0, 0.49, 0], [0, 0, 0.26]]}, {"site": "S2", "mean": 0.41, "tensor": [[0.49, 0, 0], [0, 0.49, 0], [0, 0, 0.25]]}, {"site": "S3", "mean": 0.22, "tensor": [[0.25, 0, 0], [0, 0.25, 0], [0, 0, 0.17]]}, {"site": "S4", "mean": 0.41, "tensor": [[0.49, 0, 0], [0, 0.49, 0], [0, 0, 0.25]]}, {"site": "S5", "mean": 0.42, "tensor": [[0.49, 0, 0], [0, 0.49, 0], [0, 0, 0.29]]}, {"site": "S6", "mean": 0.23, "tensor": [[0.25, 0, 0], [0, 0.25, 0], [0, 0, 0.2]]}]}, "structure": {"cell": {"a": 3.203, "c": 25.244}, "sites": [["W", "1a", 0, 0, 0], ["Mo", "1a", 0, 0, 0.4912], ["Mo", "1b", "1/3", "2/3", 0.2458], ["Mo", "1b", "1/3", "2/3", 0.7452], ["Se", "1a", 0, 0, 0.6781], ["Se", "1a", 0, 0, 0.8123], ["S", "1a", 0, 0, 0.1846], ["S", "1a", 0, 0, 0.3071], ["S", "1b", "1/3", "2/3", 0.0615], ["S", "1b", "1/3", "2/3", 0.4299], ["S", "1b", "1/3", "2/3", 0.5524], ["S", "1b", "1/3", "2/3", 0.9385]], "relaxed_in": "r²SCAN+rVV10", "starting_structure": "a calculated one from the Alexandria database"}, "ground_state": {"method": "r²SCAN+rVV10", "program": "dft", "energy_above_hull_meV_per_atom": 10, "magnetic_order": "none"}, "notes_on_the_results": {"notes": ["Those differ slightly, which adds to the error of any difference between the runs, and can by itself fail a check.", "The field's k-mesh was a little too coarse. So HSE06's response is corrected by two thirds of the change that r²SCAN shows from that mesh to a converged one, since HSE06's electronic permittivity changed by about that share in our tests. Uncorrected, the mean electronic permittivity is 11.32.", "Where the gap without exact exchange is narrow or closed, as it is here, HSE06's electronic permittivity can be far off.", "The remaining notes are on the crystal's structure and ground state.", "At its size, the gap in r²SCAN+rVV10 is typically 20 to 40% too narrow, by our tests, and can be under half the real one."]}, "run_times": {"this_property": ["HSE06 single point (12 atoms, 49 k-points): 31 s on 16 vCPUs (Intel Xeon).", "HSE06 DFPT permittivity and Born charges with their ground state (12 atoms, 49 k-points): 5.3 min on 32 vCPUs (Intel Xeon).", "r²SCAN DFPT permittivity and Born charges with their ground state (12 atoms, 49 k-points): 2.2 min on 16 vCPUs (Intel Xeon).", "r²SCAN DFPT permittivity and Born charges with their ground state (12 atoms, 144 k-points, further k-points of its own for the field's response): 51 s on 16 vCPUs (Intel Xeon).", "Together these used 3.8 vCPU-hours."]}}